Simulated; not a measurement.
{"material": "amorphous Sc₂O₃ on monolayer MoSe₂", "family": "amorphous insulators on monolayer channels", "design": {"channel": "MoSe2", "host": "Sc", "guest": null, "share": 0.5, "nitrogen": 0}, "what": "one periodic stack of amorphous Sc₂O₃ and monolayer MoSe₂, with two interfaces", "formula": "Mo12Sc50H8O79Se24", "method": "A stack is periodic, with one perfect trigonal prismatic sheet of 12 formula units between the two faces of a film of the insulator. The film was melted and quenched alone by the learned potential PET-MAD, with every mass set to 25 u, and four hydrogens on each face, which extra anions balance (two H₂O in an oxide). Restraints kept it within 21 Å, the anions apart, and each hydrogen on an anion near its face. That potential, with D3's dispersion, laid the sheet on the film and set the stack's height. Then r²SCAN+rVV10 relaxed its atoms for up to about eight steps at Γ, and r²SCAN at one other k-point lined up the sheet and the film's middle by the potentials at their atoms. The insulator's edges are medians over 6 cells of the glass alone, which PET-MAD quenched and r²SCAN relaxed. They are from PBE0 with 1/ε∞ of exact exchange, in one snapshot of PET-MAD's zero-point and 300 K vibrations. The sheet is cut from the 2H crystal, as r²SCAN+rVV10 relaxes that. Its edges are the free sheet's in HSE06, each moved as spin–orbit coupling moves r²SCAN's. The code is our DFT code, but for the crystal, the spin–orbit shifts and the glass's ε∞, which are VASP's.", "check_against_measurements": {"summary": "This method failed its check, against 20 barriers for holes by photoemission on MoS₂ and WS₂ of one or more layers. A change of insulator was 1.31 eV off (root mean square), where 0.5 was allowed and predicting no change gives 1.28. The values were 1.0 eV off, and the worst, one each of TiO₂ and ZnO, 2.5 eV. Three changes of channel on silica were 0.95 eV off, against 0.57. Six conduction edges by internal photoemission were from 0.4 eV too low to 1.4 eV too high. These figures are from before hydrogen was tethered to the anions in the melt. The channel's gap, which the barrier for electrons subtracts, is unchecked, as are the density, the permittivity and the bonds.", "properties": {}}, "caveats": ["The barriers rest on the dipoles of the film's faces, which the potential and the assumed amount of hydrogen set, and the standard errors leave that out. The potential feels no long-range field, and nothing keeps a film unpolarised. So a stack's barriers are for the film's middle, between faces whose own can differ by 2 eV. An insulator that is grown on a sheet may meet it quite differently, and its screening of the sheet's gap isn't included.", "A stack has a gap if r²SCAN gives it over 0.3 eV at its one k-point. The others are averaged in, and the mean is unsound if they are the majority.", "By our own rule, a cell is partly crystallised if its cations' strongest Bragg peak is over half a perfect crystal's. Glassy ones have 0.15 to 0.4 of it, and some lie between.", "The hybrid's gaps of these glasses can miss those of real films by about 2 eV either way. Silica's is 9.9 eV against a measured 8.9 (Afanas'ev and Stesmans, 2000).", "The quick quench leaves defects in some films, such as molecules of water, or silicon with under four anions."], "this_stack": {"electron_barrier_ev": 1.85, "hole_barrier_ev": 2.128, "r2scan_gap_at_one_k_point_ev": 1.999}, "mean_of_all_stacks": {"electron_barrier_ev": 2.256, "hole_barrier_ev": 1.722, "percent_with_a_gap": 100.0}, "partly_crystallised": false, "strongest_bragg_peak_of_the_cations": 0.33, "closest_pair_across_without_hydrogen": {"atoms": "Se–O", "angstrom": 2.85}, "hydrogens_on_no_anion": 0, "quench_ps": 13.8, "structure_from_learned_potential": {"lattice_angstrom": [[11.46, 0.0, 0.0], [-5.73, 9.924, 0.0], [0.0, 0.0, 24.393]], "sites_fractional": [["Mo", 0.1873, 0.7006, 0.0601], ["Se", 0.853, 0.3662, 0.9933], ["Se", 0.8523, 0.3659, 0.1286], ["Mo", 0.3536, 0.0347, 0.0592], ["Se", 0.0193, 0.7015, 0.9939], ["Se", 0.0206, 0.7001, 0.1282], ["Mo", 0.1867, 0.2003, 0.0608], ["Se", 0.853, 0.8666, 0.9928], ["Se", 0.8518, 0.8663, 0.1286], ["Mo", 0.3529, 0.5324, 0.0601], ["Se", 0.02, 0.2, 0.993], ["Se", 0.0193, 0.1996, 0.1286], ["Mo", 0.5213, 0.8671, 0.0585], ["Se", 0.1854, 0.5328, 0.9926], ["Se", 0.1872, 0.5344, 0.128], ["Mo", 0.5188, 0.3666, 0.0606], ["Se", 0.1846, 0.0332, 0.9924], ["Se", 0.1878, 0.0337, 0.1283], ["Mo", 0.6864, 0.7, 0.0604], ["Se", 0.3525, 0.3657, 0.9925], ["Se", 0.3524, 0.3672, 0.1287], ["Mo", 0.8529, 0.0329, 0.0605], ["Se", 0.5198, 0.698, 0.9917], ["Se", 0.5195, 0.701, 0.1272], ["Mo", 0.6863, 0.1997, 0.0603], ["Se", 0.3525, 0.8665, 0.9912], ["Se", 0.3564, 0.8694, 0.1253], ["Mo", 0.8522, 0.5327, 0.061], ["Se", 0.5208, 0.2015, 0.992], ["Se", 0.5191, 0.1996, 0.1279], ["Mo", 0.0191, 0.8677, 0.0611], ["Se", 0.6865, 0.5328, 0.9928], ["Se", 0.6852, 0.5332, 0.1286], ["Mo", 0.0195, 0.3661, 0.0609], ["Se", 0.6884, 0.035, 0.9916], ["Se", 0.685, 0.0323, 0.1275], ["O", 0.045, 0.8552, 0.4416], ["Sc", 0.4624, 0.3694, 0.6428], ["Sc", 0.135, 0.1618, 0.5381], ["O", 0.7792, 0.4187, 0.725], ["Sc", 0.8009, 0.2916, 0.5408], ["O", 0.1139, 0.3705, 0.8638], ["O", 0.9958, 0.008, 0.6802], ["O", 0.161, 0.7704, 0.5882], ["Sc", 0.5552, 0.3411, 0.5183], ["O", 0.4321, 0.3145, 0.4493], ["Sc", 0.8051, 0.6647, 0.3443], ["O", 0.0939, 0.8349, 0.6979], ["O", 0.8355, 0.756, 0.736], ["O", 0.5497, 0.2643, 0.8172], ["O", 0.2743, 0.166, 0.3614], ["O", 0.6022, 0.4539, 0.3468], ["Sc", 0.5084, 0.8415, 0.723], ["O", 0.7716, 0.6802, 0.4261], ["Sc", 0.023, 0.9393, 0.7523], ["Sc", 0.8493, 0.0988, 0.3308], ["Sc", 0.4538, 0.9563, 0.3575], ["Sc", 0.3945, 0.2296, 0.7603], ["Sc", 0.2615, 0.632, 0.2711], ["Sc", 0.8689, 0.5824, 0.4632], ["O", 0.8, 0.8171, 0.6094], ["O", 0.1339, 0.4225, 0.2919], ["O", 0.0716, 0.529, 0.659], ["O", 0.1005, 0.2417, 0.6033], ["O", 0.998, 0.4104, 0.5667], ["Sc", 0.5993, 0.1365, 0.645], ["O", 0.5174, 0.8413, 0.5575], ["O", 0.9027, 0.3134, 0.7917], ["Sc", 0.1102, 0.4837, 0.4913], ["Sc", 0.9363, 0.3807, 0.7115], ["O", 0.8749, 0.983, 0.4051], ["O", 0.2465, 0.288, 0.7617], ["Sc", 0.5382, 0.9965, 0.5026], ["O", 0.8905, 0.6449, 0.6367], ["O", 0.2794, 0.9248, 0.3906], ["O", 0.3931, 0.7689, 0.3289], ["Sc", 0.8927, 0.6213, 0.719], ["O", 0.1339, 0.9901, 0.5714], ["O", 0.7603, 0.9799, 0.2607], ["Sc", 0.1349, 0.8394, 0.5129], ["Sc", 0.6847, 0.7317, 0.6848], ["O", 0.5914, 0.5378, 0.5215], ["Sc", 0.3406, 0.7764, 0.5987], ["O", 0.7182, 0.0726, 0.4572], ["O", 0.2806, 0.5835, 0.5555], ["O", 0.3085, 0.1573, 0.6668], ["O", 0.3056, 0.4152, 0.6589], ["O", 0.4524, 0.0753, 0.2892], ["Sc", 0.0724, 0.2635, 0.7905], ["Sc", 0.6584, 0.8823, 0.4213], ["Sc", 0.6811, 0.2369, 0.7652], ["O", 0.5962, 0.5703, 0.6334], ["Sc", 0.571, 0.5135, 0.425], ["O", 0.4096, 0.9745, 0.633], ["O", 0.6949, 0.6903, 0.2875], ["O", 0.0284, 0.0934, 0.2984], ["Sc", 0.9947, 0.5841, 0.5857], ["Sc", 0.3665, 0.4905, 0.7342], ["O", 0.4428, 0.6365, 0.2575], ["O", 0.9487, 0.5343, 0.883], ["O", 0.3554, 0.7006, 0.6677], ["O", 0.5535, 0.261, 0.6053], ["O", 0.7049, 0.1049, 0.5788], ["O", 0.4057, 0.5454, 0.4597], ["O", 0.3811, 0.3273, 0.2725], ["Sc", 0.7457, 0.6214, 0.578], ["O", 0.917, 0.7427, 0.5312], ["Sc", 0.0353, 0.4877, 0.829], ["Sc", 0.3722, 0.6437, 0.3956], ["O", 0.5067, 0.1396, 0.7229], ["O", 0.9207, 0.0398, 0.5195], ["Sc", 0.4553, 0.2426, 0.3252], ["O", 0.6666, 0.0196, 0.7727], ["Sc", 0.0001, 0.8601, 0.6284], ["Sc", 0.4879, 0.6464, 0.5258], ["Sc", 0.203, 0.2986, 0.3107], ["Sc", 0.5967, 0.7994, 0.2963], ["O", 0.7929, 0.468, 0.5497], ["Sc", 0.0699, 0.0215, 0.379], ["Sc", 0.339, 0.0903, 0.5887], ["O", 0.0186, 0.2564, 0.7074], ["O", 0.5302, 0.6867, 0.7399], ["Sc", 0.5002, 0.5193, 0.2968], ["Sc", 0.0992, 0.7625, 0.3703], ["O", 0.5706, 0.7024, 0.3753], ["Sc", 0.1553, 0.205, 0.6752], ["O", 0.1154, 0.6391, 0.3169], ["Sc", 0.0262, 0.4591, 0.3529], ["O", 0.1684, 0.533, 0.4129], ["Sc", 0.1665, 0.4404, 0.613], ["O", 0.4905, 0.4074, 0.7231], ["O", 0.1259, 0.3101, 0.4903], ["O", 0.9911, 0.8345, 0.3356], ["O", 0.6512, 0.9711, 0.349], ["O", 0.0725, 0.2276, 0.3837], ["Sc", 0.1986, 0.655, 0.7227], ["Sc", 0.2998, 0.9692, 0.7113], ["O", 0.347, 0.4512, 0.3604], ["O", 0.9004, 0.3341, 0.4671], ["Sc", 0.8807, 0.8573, 0.4767], ["Sc", 0.7374, 0.9394, 0.5716], ["Sc", 0.8395, 0.069, 0.7165], ["Sc", 0.7117, 0.257, 0.4206], ["O", 0.691, 0.4197, 0.4473], ["O", 0.9519, 0.0613, 0.7829], ["O", 0.0245, 0.5949, 0.7638], ["O", 0.8444, 0.2629, 0.3566], ["O", 0.7669, 0.1968, 0.6923], ["O", 0.2379, 0.7505, 0.2204], ["O", 0.226, 0.0387, 0.7694], ["O", 0.4691, 0.8466, 0.4392], ["Sc", 0.2588, 0.3233, 0.4306], ["Sc", 0.9363, 0.1689, 0.4532], ["O", 0.5208, 0.1533, 0.3894], ["Sc", 0.3408, 0.1009, 0.4358], ["O", 0.3531, 0.2588, 0.5577], ["O", 0.3404, 0.8403, 0.7498], ["O", 0.9225, 0.5759, 0.3843], ["O", 0.1719, 0.1152, 0.4575], ["O", 0.0593, 0.6321, 0.4979], ["O", 0.6792, 0.912, 0.6729], ["O", 0.6106, 0.2015, 0.4996], ["O", 0.1995, 0.5059, 0.7656], ["O", 0.3455, 0.9933, 0.5101], ["O", 0.6847, 0.8105, 0.5004], ["H", 0.161, 0.7573, 0.2314], ["H", 0.0121, 0.0275, 0.2705], ["H", 0.4128, 0.0347, 0.2545], ["H", 0.8077, 0.9743, 0.2292], ["H", 0.9318, 0.5901, 0.9069], ["H", 0.6838, 0.9968, 0.8087], ["H", 0.5808, 0.3284, 0.8467], ["H", 0.09, 0.3331, 0.9002]]}, "structure_after_r2scan": {"lattice_angstrom": [[11.46, 0.0, 0.0], [-5.73, 9.924, 0.0], [0.0, 0.0, 24.393]], "sites_fractional": [["Mo", 0.2491, 0.7682, 0.0699], ["Se", 0.9144, 0.4329, 0.0021], ["Se", 0.9146, 0.4344, 0.1387], ["Mo", 0.4153, 0.101, 0.0699], ["Se", 0.0818, 0.7683, 0.0021], ["Se", 0.0814, 0.7672, 0.1374], ["Mo", 0.2493, 0.2678, 0.0708], ["Se", 0.9149, 0.9345, 0.0024], ["Se", 0.915, 0.9341, 0.1386], ["Mo", 0.4152, 0.6006, 0.0704], ["Se", 0.0823, 0.2676, 0.0029], ["Se", 0.0819, 0.2676, 0.1389], ["Mo", 0.5826, 0.9349, 0.0695], ["Se", 0.2481, 0.6002, 0.0021], ["Se", 0.2482, 0.601, 0.138], ["Mo", 0.5817, 0.4346, 0.0703], ["Se", 0.2485, 0.1015, 0.0022], ["Se", 0.2492, 0.1007, 0.1389], ["Mo", 0.7485, 0.7672, 0.0703], ["Se", 0.4148, 0.4341, 0.0023], ["Se", 0.4159, 0.4352, 0.1388], ["Mo", 0.9149, 0.1011, 0.0705], ["Se", 0.5818, 0.7668, 0.002], ["Se", 0.5821, 0.7682, 0.1382], ["Mo", 0.7484, 0.2678, 0.0704], ["Se", 0.4155, 0.9346, 0.0015], ["Se", 0.4167, 0.9351, 0.1374], ["Mo", 0.9145, 0.6001, 0.0698], ["Se", 0.5821, 0.2682, 0.0021], ["Se", 0.5812, 0.2675, 0.1385], ["Mo", 0.082, 0.935, 0.0703], ["Se", 0.7482, 0.6008, 0.0019], ["Se", 0.7488, 0.6008, 0.1385], ["Mo", 0.0811, 0.434, 0.0705], ["Se", 0.7495, 0.1021, 0.0019], ["Se", 0.7477, 0.1012, 0.1383], ["O", 0.0266, 0.8333, 0.4381], ["Sc", 0.4428, 0.349, 0.6412], ["Sc", 0.1159, 0.1409, 0.5351], ["O", 0.758, 0.3963, 0.723], ["Sc", 0.7826, 0.2718, 0.5375], ["O", 0.1004, 0.348, 0.8613], ["O", 0.9769, 0.9876, 0.6779], ["O", 0.1425, 0.7488, 0.5854], ["Sc", 0.537, 0.3221, 0.5155], ["O", 0.4147, 0.2949, 0.4463], ["Sc", 0.7877, 0.6449, 0.3403], ["O", 0.0756, 0.8132, 0.6951], ["O", 0.8158, 0.7345, 0.7326], ["O", 0.5301, 0.2436, 0.8155], ["O", 0.2568, 0.1461, 0.3582], ["O", 0.5839, 0.4347, 0.3429], ["Sc", 0.4884, 0.8205, 0.7212], ["O", 0.7545, 0.6604, 0.4222], ["Sc", 0.0019, 0.9161, 0.7496], ["Sc", 0.8318, 0.0792, 0.3281], ["Sc", 0.4369, 0.9388, 0.3541], ["Sc", 0.3741, 0.2106, 0.7594], ["Sc", 0.2495, 0.6297, 0.2665], ["Sc", 0.8519, 0.5633, 0.4596], ["O", 0.7803, 0.7979, 0.6064], ["O", 0.1242, 0.4131, 0.2889], ["O", 0.0514, 0.5069, 0.6562], ["O", 0.082, 0.2207, 0.601], ["O", 0.9796, 0.3902, 0.5633], ["Sc", 0.5813, 0.1176, 0.6424], ["O", 0.5006, 0.8224, 0.5541], ["O", 0.8898, 0.2984, 0.7917], ["Sc", 0.0907, 0.4637, 0.4877], ["Sc", 0.919, 0.3617, 0.7114], ["O", 0.8574, 0.9643, 0.4015], ["O", 0.2253, 0.2689, 0.76], ["Sc", 0.5197, 0.9767, 0.4991], ["O", 0.8714, 0.6249, 0.6337], ["O", 0.262, 0.9056, 0.3883], ["O", 0.3742, 0.748, 0.3281], ["Sc", 0.8711, 0.5984, 0.7158], ["O", 0.115, 0.9691, 0.5687], ["O", 0.7449, 0.958, 0.2585], ["Sc", 0.116, 0.819, 0.5099], ["Sc", 0.6641, 0.7108, 0.6819], ["O", 0.5731, 0.5183, 0.5182], ["Sc", 0.3239, 0.7581, 0.5957], ["O", 0.7007, 0.0521, 0.4545], ["O", 0.2627, 0.564, 0.5527], ["O", 0.2895, 0.1384, 0.6641], ["O", 0.2856, 0.3953, 0.6568], ["O", 0.4293, 0.0513, 0.2861], ["Sc", 0.0471, 0.2347, 0.7903], ["Sc", 0.6402, 0.8622, 0.4181], ["Sc", 0.6616, 0.216, 0.7632], ["O", 0.5778, 0.5495, 0.6306], ["Sc", 0.5531, 0.4938, 0.4212], ["O", 0.3912, 0.9558, 0.6302], ["O", 0.6773, 0.6716, 0.2842], ["O", 0.0115, 0.0764, 0.2952], ["Sc", 0.9757, 0.5629, 0.5831], ["Sc", 0.3457, 0.471, 0.7324], ["O", 0.4255, 0.6218, 0.2547], ["O", 0.0198, 0.5716, 0.8867], ["O", 0.3368, 0.6823, 0.665], ["O", 0.534, 0.2408, 0.6023], ["O", 0.6866, 0.0854, 0.5759], ["O", 0.3857, 0.524, 0.4569], ["O", 0.361, 0.309, 0.2695], ["Sc", 0.7275, 0.6023, 0.5746], ["O", 0.8987, 0.7247, 0.528], ["Sc", 0.0383, 0.4781, 0.8257], ["Sc", 0.3531, 0.6232, 0.3928], ["O", 0.4875, 0.1213, 0.7204], ["O", 0.9025, 0.0192, 0.5156], ["Sc", 0.4345, 0.2201, 0.3201], ["O", 0.6474, 0.0011, 0.7707], ["Sc", 0.9801, 0.8404, 0.6258], ["Sc", 0.4688, 0.6261, 0.5227], ["Sc", 0.1842, 0.2821, 0.3076], ["Sc", 0.5809, 0.7812, 0.2932], ["O", 0.774, 0.4481, 0.5466], ["Sc", 0.0532, 0.0022, 0.3751], ["Sc", 0.3204, 0.0705, 0.5855], ["O", 0.9988, 0.2353, 0.707], ["O", 0.5104, 0.6657, 0.7372], ["Sc", 0.4807, 0.501, 0.2945], ["Sc", 0.083, 0.7439, 0.3662], ["O", 0.5523, 0.681, 0.3721], ["Sc", 0.1358, 0.1856, 0.6738], ["O", 0.0938, 0.6227, 0.3094], ["Sc", 0.0097, 0.4432, 0.3474], ["O", 0.1485, 0.5169, 0.4088], ["Sc", 0.1471, 0.4197, 0.6098], ["O", 0.4691, 0.3869, 0.7214], ["O", 0.1071, 0.29, 0.4871], ["O", 0.9743, 0.8167, 0.3322], ["O", 0.6332, 0.9523, 0.3462], ["O", 0.0564, 0.2095, 0.3805], ["Sc", 0.1781, 0.6405, 0.7185], ["Sc", 0.2811, 0.9525, 0.708], ["O", 0.3303, 0.4314, 0.3583], ["O", 0.8824, 0.315, 0.4639], ["Sc", 0.863, 0.8369, 0.4721], ["Sc", 0.7213, 0.9208, 0.5661], ["Sc", 0.8185, 0.0473, 0.7137], ["Sc", 0.694, 0.2396, 0.4172], ["O", 0.6738, 0.4011, 0.4436], ["O", 0.9284, 0.0355, 0.7807], ["O", 0.0025, 0.5703, 0.7605], ["O", 0.8295, 0.2445, 0.3539], ["O", 0.7484, 0.1774, 0.6909], ["O", 0.2649, 0.7976, 0.2321], ["O", 0.2045, 0.0199, 0.766], ["O", 0.4522, 0.8271, 0.4366], ["Sc", 0.2419, 0.3039, 0.4277], ["Sc", 0.9185, 0.1499, 0.4496], ["O", 0.503, 0.1346, 0.3863], ["Sc", 0.3241, 0.0823, 0.4328], ["O", 0.3334, 0.2376, 0.5541], ["O", 0.3212, 0.8229, 0.7463], ["O", 0.9071, 0.5576, 0.3808], ["O", 0.1532, 0.0942, 0.4543], ["O", 0.0396, 0.6115, 0.4955], ["O", 0.6589, 0.8915, 0.6716], ["O", 0.5933, 0.1828, 0.4958], ["O", 0.1851, 0.4959, 0.7637], ["O", 0.3274, 0.9733, 0.5075], ["O", 0.6666, 0.7898, 0.4964], ["H", 0.1796, 0.7932, 0.2386], ["H", 0.9969, 0.0125, 0.2665], ["H", 0.3781, 0.9884, 0.2566], ["H", 0.7957, 0.9493, 0.2288], ["H", 0.0088, 0.6419, 0.9025], ["H", 0.6652, 0.9789, 0.8067], ["H", 0.5566, 0.3004, 0.8474], ["H", 0.0869, 0.3224, 0.8994]]}, "definitions": "The barrier for holes is the channel's valence edge less the insulator's, and that for electrons is the insulator's conduction edge less the channel's. By our own rule, the glass's valence edge passes over one filled level for every 20 anions, which in oxides usually puts it 0.2 to 0.7 eV under the highest, and with nitrogen can put it further. Its conduction edge passes over up to as many empty levels that are spread over fewer than ten atoms.", "run_times": ["r²SCAN and HSE06 on the channel in our DFT code, 2 runs (3 to 12 atoms): 10 to 58 s each on 16 vCPUs (AMD EPYC).", "melt, quench and vibrations of the glass with PET-MAD, 6 runs (105 atoms): 959 to 2,937 s each on 4 vCPUs (AMD EPYC, Intel Xeon).", "r²SCAN relaxation of the glass in our DFT code, 6 runs (105 atoms): 75 to 466 s each on 16 vCPUs (AMD EPYC, Intel Xeon).", "levels of the glass in our DFT code, once with HSE06 and twice with dielectric-dependent PBE0, 6 runs (105 atoms): 253 to 497 s each on 16 vCPUs (AMD EPYC).", "melt and quench of the film with PET-MAD, 16 runs (137 atoms): 1,564 to 3,142 s each on 4 vCPUs (AMD EPYC).", "relaxation of the sheet on the film with PET-MAD and D3, 16 runs (173 atoms): 269 to 439 s each on 4 vCPUs (AMD EPYC, Intel Xeon).", "r²SCAN+rVV10 relaxation of the stack in our DFT code, 16 runs (173 atoms): 77 to 180 s each on 16 vCPUs (AMD EPYC, Intel Xeon)."]}